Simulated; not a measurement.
{"formula": "LiMgCoF6", "space_group": "P4_2nm", "property": "a calculation that gave no result", "of": {"calculation": "magnetocrystalline anisotropy", "settings": {"functional": "r2SCAN", "self-consistent": false}}, "method": {"name": "magnetocrystalline anisotropy, for the crystal as relaxed in r²SCAN+U (U = 2.3 eV on Co)", "program": "dft"}, "notes": ["The remaining notes are on the crystal's structure and ground state.", "In our tests on five chlorides and bromides, the gap in r²SCAN with a U was up to 1.5 eV too narrow. We have tested no fluoride, whose gap may be several eV too narrow.", "r²SCAN+U can choose the wrong magnetic order, or give one to a crystal that really has none."], "structure": {"cell": {"a": 4.579, "c": 9.088}, "sites": [["Li", "2a", 0, 0, 0], ["Mg", "2a", 0, 0, 0.338], ["Co", "2a", 0, 0, 0.6708], ["F", "4c", 0.1946, 0.1946, 0.5083], ["F", "4c", 0.198, 0.198, 0.8311], ["F", "4c", 0.2097, 0.2097, 0.1746]], "relaxed_in": "r²SCAN+U (U = 2.3 eV on Co)", "starting_structure": "a calculated one from the Alexandria database"}, "ground_state": {"method": "r²SCAN+U", "program": "dft", "energy_above_hull_meV_per_atom": 5, "magnetic_order": "antiferromagnetic"}, "notes_on_the_results": {"notes": ["The anisotropy is not settled, since the spins' response to spin–orbit coupling comes out unstable. An unstable response may be the method's fault, or the calculated collinear order may be no minimum."]}, "run_times": {"this_calculation": ["r²SCAN single point with force-theorem magnetic anisotropy, stopped by an error, 3 runs (36 atoms, 45 k-points, spin-polarised): 2.5 to 3.3 min each on 16 vCPUs (Intel Xeon), summing to 8.7 min."]}}